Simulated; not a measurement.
{"property": "binding energies and charge levels of a defect pair", "host": "bulk hexagonal BN", "formula": "BN", "space_group": "P6_3/mmc", "defect": "Al on a site of B next to B on a site of N", "symbol": "Al_B–B_N", "method": "The defects' values and the gaps are calculated by DFT, and not measured. The main ones are the hybrid HSE06's, with PBE0's and r²SCAN's beside them where those were obtained. The program is the DFT code, a plane-wave PAW code, at 420 eV, with one mean-value k-point in each supercell. In every functional the cell is held at the measured lattice, and the host's sites and the distances between them are r²SCAN's. At each charge r²SCAN relaxed many starts in the small cell (sites, bonds made or broken, spins and random moves), and the best of those in the main cell. HSE06 then relaxed the best few at the charges that might be stable, with further starts where a carrier might settle on one atom. PBE0, whose gap is wider, relaxed HSE06's lowest states again. Charged cells have Kumagai and Oba's correction (Phys. Rev. B 89, 195205), by our own code, with the static permittivity. Band edges are the perfect crystal's in the same functional, a hybrid's from a coarse mesh plus r²SCAN's change to a fine one, and they aren't shifted to the measured gap. As a check of the size, r²SCAN's lowest structures were relaxed again in the large cell. There is no spin–orbit coupling, dispersion term or vibrational energy. Each run's spin is collinear and fixed. Open shells with no net spin were tried only on dangling bonds in a covalent crystal, or where some moments had turned over by themselves. Holes on separate anions were mostly tried only with parallel spins, so their net spin is undecided.", "known_error": "Against 60 measured levels of pairs, most of them in Si and none a deep one in an oxide, this method's HSE06 missed by 0.09 eV on average and by at most 0.42, so close levels or spins may be in the wrong order, and 14 of the 60 came out metastable or at or beyond a band's edge. Against 18 measured binding energies HSE06 missed by 0.21 eV on average and by at most 0.74, nearly always binding too strongly. Other functionals' values weren't checked against measurements. Levels in wide-gap oxides and nitrides are probably less sure, since they move with the share of exact exchange. The large cell moved about 95% of r²SCAN's levels and bindings by 0.09 eV or less, though it tends to move a layered host's further. Searching 61 defects again, with three times the random moves, found a lower state in HSE06 for 5 of them, by 0.2 to 0.5 eV, and at 7 of 183 stable charges.", "definitions": "The two parts are nearest neighbours of their kinds of site, and an interstitial lies beside its partner or on an atom beside it. A binding energy is the separate parts' energy less the pair's, so it's positive where they attract. At a fixed charge the parts share it in the cheapest way that their counted states allow, which may leave a hole (h⁺) or an electron (e⁻) to the crystal. At a given Fermi level each has its own stable charge, and electrons come and go at that level. A neutral defect is the lowest of its neutral state and its charged ones with their carriers given to the crystal, at the band's edge or self-trapped. Each charge has the lowest sites, shape and spin that were found for it, so a level may join states on unlike sites. Levels are thermodynamic. Stable charges, structures and unlabelled values are HSE06's. A level at or just beyond an edge is of a localised state, and may lie inside the real gap, above all where HSE06's is too narrow. Another functional's values are for the same charges, from its own valence band, and may lie outside its own gap. They're left out where no such state was obtained in it, or its lowest isn't counted. A state isn't counted if a carrier has over 30% of its weight spread on the far half of the atoms, so shallow, hydrogen-like levels are missing, and such a donor or acceptor shows as charged across the gap. Nor is one in which the host breaks down at an extreme charge, by joining its anions with more holes than the parts bring or by further atoms leaving their sites, though most that have a milder charge's shape do count, as do most pairs with v_O at +2. Such states weren't searched in full. A state's energy is its cell's less the perfect cell's, with its electrons exchanged at the valence band's top and no reservoir for its atoms. Its nearest atoms are in Å from its middle. An atom's moment is the spin in its share of the cell, which can be a neighbour's dangling bond's. A small v is a vacancy.", "notes_with_values_in_HSE06_unless_they_name_another_method": ["Some of these results are doubtful; see the notes after them."], "band_gap_eV": {"HSE06": 5.55, "PBE0": 6.3, "r2SCAN": 4.79}, "binding_energies": {"at_fixed_charge": [{"reaction": "Al_B(0) + B_N(+1) + 3 h⁺ → Al_B–B_N(+4)", "binding_eV": {"HSE06": 3.28}}, {"reaction": "Al_B(0) + B_N(+1) + 2 h⁺ → Al_B–B_N(+3)", "binding_eV": {"HSE06": 3.26}}, {"reaction": "Al_B(0) + B_N(+1) + h⁺ → Al_B–B_N(+2)", "binding_eV": {"HSE06": 2.63}}, {"reaction": "Al_B(0) + B_N(+1) → Al_B–B_N(+1)", "binding_eV": {"HSE06": 1.75, "PBE0": 1.74, "r2SCAN": 1.77, "r2SCAN_in_the_large_cell": 1.78}}, {"reaction": "Al_B(0) + B_N(0) → Al_B–B_N(0)", "binding_eV": {"HSE06": 0.71, "PBE0": 0.69, "r2SCAN": 0.87, "r2SCAN_in_the_large_cell": 0.83}}, {"reaction": "Al_B(0) + B_N(-1) → Al_B–B_N(-1)", "binding_eV": {"HSE06": 0.62, "PBE0": 0.61, "r2SCAN": 0.65, "r2SCAN_in_the_large_cell": 0.68}}, {"reaction": "Al_B(0) + B_N(-2) → Al_B–B_N(-2)", "binding_eV": {"HSE06": 0.54, "PBE0": 0.54, "r2SCAN": 0.54, "r2SCAN_in_the_large_cell": 0.55}}], "by_fermi_level_in_HSE06": [{"fermi_level": "the valence band's top", "reaction": "Al_B(0) + B_N(+1) → Al_B–B_N(+4) + 3 e⁻", "binding_eV": {"HSE06": 3.28}}, {"fermi_level": "mid-gap", "reaction": "Al_B(0) + B_N(0) → Al_B–B_N(0)", "binding_eV": {"HSE06": 0.71}}, {"fermi_level": "the conduction band's bottom", "reaction": "Al_B(-2) + B_N(-2) → Al_B–B_N(-2) + 2 e⁻", "binding_eV": {"HSE06": -0.21}}], "between_neutral_defects_in_HSE06": {"binding_eV": {"HSE06": 0.71}, "with_their_carriers_in_the_crystal": []}}, "stable_charges_in_HSE06": [4, 3, 2, 1, 0, -1, -2], "charge_transition_levels": [{"transition": "(+4/+3)", "above_valence_band_eV": {"HSE06": 0.02, "PBE0": 0.4, "r2SCAN": -0.5, "r2SCAN_in_the_large_cell": -0.51}, "below_conduction_band_in_HSE06_eV": 5.53}, {"transition": "(+3/+2)", "above_valence_band_eV": {"HSE06": 0.63, "PBE0": 1.0, "r2SCAN": 0.21, "r2SCAN_in_the_large_cell": 0.19}, "below_conduction_band_in_HSE06_eV": 4.92}, {"transition": "(+2/+1)", "above_valence_band_eV": {"HSE06": 0.88, "PBE0": 1.26, "r2SCAN": 0.19, "r2SCAN_in_the_large_cell": 0.24}, "below_conduction_band_in_HSE06_eV": 4.67}, {"transition": "(+1/0)", "above_valence_band_eV": {"HSE06": 1.63, "PBE0": 2.0, "r2SCAN": 1.18, "r2SCAN_in_the_large_cell": 1.21}, "below_conduction_band_in_HSE06_eV": 3.92}, {"transition": "(0/-1)", "above_valence_band_eV": {"HSE06": 3.47, "PBE0": 3.83, "r2SCAN": 2.96, "r2SCAN_in_the_large_cell": 2.93}, "below_conduction_band_in_HSE06_eV": 2.09}, {"transition": "(-1/-2)", "above_valence_band_eV": {"HSE06": 4.72, "PBE0": 5.11, "r2SCAN": 4.2, "r2SCAN_in_the_large_cell": 4.2}, "below_conduction_band_in_HSE06_eV": 0.83}], "parts_alone": {"Al_B": {"stable_charges_in_HSE06": [0, -2], "charge_transition_levels": [{"transition": "(0/-2)", "above_valence_band_eV": {"HSE06": 5.18, "PBE0": 5.55, "r2SCAN": 4.59, "r2SCAN_in_the_large_cell": 4.57}, "below_conduction_band_in_HSE06_eV": 0.38}], "levels_of_metastable_charges_between": [{"transition": "(0/-1)", "above_valence_band_eV": {"HSE06": 5.2, "PBE0": 5.58, "r2SCAN": 4.56, "r2SCAN_in_the_large_cell": 4.53}, "below_conduction_band_in_HSE06_eV": 0.35}, {"transition": "(-1/-2)", "above_valence_band_eV": {"HSE06": 5.15, "PBE0": 5.53, "r2SCAN": 4.61, "r2SCAN_in_the_large_cell": 4.62}, "below_conduction_band_in_HSE06_eV": 0.4}]}, "B_N": {"stable_charges_in_HSE06": [1, 0, -1, -2], "charge_transition_levels": [{"transition": "(+1/0)", "above_valence_band_eV": {"HSE06": 0.59, "PBE0": 0.96, "r2SCAN": 0.28, "r2SCAN_in_the_large_cell": 0.26}, "below_conduction_band_in_HSE06_eV": 4.96}, {"transition": "(0/-1)", "above_valence_band_eV": {"HSE06": 3.37, "PBE0": 3.75, "r2SCAN": 2.74, "r2SCAN_in_the_large_cell": 2.78}, "below_conduction_band_in_HSE06_eV": 2.18}, {"transition": "(-1/-2)", "above_valence_band_eV": {"HSE06": 4.65, "PBE0": 5.03, "r2SCAN": 4.09, "r2SCAN_in_the_large_cell": 4.06}, "below_conduction_band_in_HSE06_eV": 0.9}]}}, "states": [{"method": "HSE06", "charge": 4, "stable_for_fermi_levels_eV": [0.0, 0.02], "net_spin_μB": 0, "structure": "One Al lies between the sites, with 3 N at 1.92 to 2.00 Å and 3 B at 2.25 to 2.48 Å. One B lies between the sites, with 3 N at 1.50 to 1.51 Å. A 3-fold site of B is empty, 1.03 Å from the Al and 1.22 Å from the B. A 3-fold site of N is empty, 1.45 Å from the Al and 2.17 Å from the B. The two empty sites are 1.45 Å apart. Those two atoms are 2.25 Å apart.", "energy_eV": {"HSE06": -148.353}, "of_which_Kumagai_Oba_correction_eV": 5.539, "nearest_atoms": ["Al 0.01 0.00 -1.01", "B -0.65 0.38 1.10", "N -1.46 -0.53 0.23", "N -0.27 1.54 0.23", "N -0.37 0.21 2.58", "B 1.04 -2.08 -0.12", "B 2.32 0.14 -0.12", "N -0.31 0.17 -2.90"]}, {"method": "HSE06", "charge": 3, "stable_for_fermi_levels_eV": [0.02, 0.63], "net_spin_μB": 1, "structure": "One Al lies between the sites, with 3 N at 1.98 to 1.99 Å and 4 B at 2.13 to 2.55 Å. One B lies between the sites, with 3 N at 1.56 to 1.57 Å and 1 Al at 2.13 Å. A 3-fold site of N is empty, 1.41 Å from the Al and 1.99 Å from the B. Those two atoms are 2.13 Å apart. Its largest moments, in μB, are 0.48 on B and 0.11 on Al.", "energy_eV": {"HSE06": -148.331}, "of_which_Kumagai_Oba_correction_eV": 3.143, "nearest_atoms": ["Al -0.15 0.09 -0.99", "B -0.63 0.36 1.07", "B 2.10 0.22 -0.16", "B 0.86 -1.94 -0.16", "N -1.65 -0.44 0.19", "N -0.44 1.65 0.20", "N -0.54 0.31 2.63", "N -0.49 0.28 -2.94"]}, {"method": "HSE06", "charge": 2, "stable_for_fermi_levels_eV": [0.63, 0.88], "net_spin_μB": 0, "structure": "One Al lies between the sites, with 3 N at 2.00 to 2.24 Å and 4 B at 2.12 to 2.53 Å. One B lies between the sites, with 3 N at 1.53 to 1.66 Å and 1 Al at 2.12 Å. A 3-fold site of B is empty, 1.14 Å from the Al and 1.04 Å from the B. A 3-fold site of N is empty, 1.35 Å from the Al and 1.79 Å from the B. The two empty sites are 1.45 Å apart. Those two atoms are 2.12 Å apart.", "energy_eV": {"HSE06": -147.703}, "of_which_Kumagai_Oba_correction_eV": 1.458, "nearest_atoms": ["Al 0.11 0.11 -1.00", "B -0.49 0.15 1.03", "B 0.74 -1.82 0.37", "N -0.35 1.61 0.25", "N -1.66 -0.46 0.25", "N -0.46 0.22 2.65", "B 2.14 0.37 -0.45"], "next_state_found": {"method": "HSE06", "higher_by_eV": {"HSE06": 0.17}, "net_spin_μB": 0, "structure": "One B lies between the sites, with 1 N at 1.64 Å and 3 B at 1.74 to 2.15 Å. One Al lies 0.99 Å from a 3-fold site of B, with 3 N at 1.76 to 1.96 Å. A 3-fold site of N is empty, 1.25 Å from the B and 1.96 Å from the Al. Those two atoms are 2.45 Å apart."}}, {"method": "HSE06", "charge": 1, "stable_for_fermi_levels_eV": [0.88, 1.63], "net_spin_μB": 1, "structure": "One Al lies between the sites, with 3 N at 1.77 to 2.00 Å and 1 B at 2.19 Å. One B lies 0.57 Å from a 3-fold site of N, with 2 B at 1.60 Å. Those two atoms are 2.19 Å apart. Its largest moments, in μB, are 0.49 on B and 0.13 on Al.", "energy_eV": {"HSE06": -146.821}, "of_which_Kumagai_Oba_correction_eV": 0.401, "nearest_atoms": ["Al 0.67 0.37 0.78", "B -0.67 -0.37 -0.78", "B -1.88 0.60 -0.41", "B -0.40 -1.90 -0.38", "N 2.07 -0.43 0.05", "N 0.66 1.97 0.01", "N 0.66 0.37 2.78"], "next_state_found": {"method": "HSE06", "higher_by_eV": {"HSE06": 1.53}, "net_spin_μB": 1, "structure": "One Al lies between the sites, with 4 B at 2.03 to 2.54 Å and 3 N at 2.18 to 2.50 Å. One B lies between the sites, with 3 N at 1.51 to 1.69 Å and 1 Al at 2.15 Å. A 3-fold site of B is empty, 1.24 Å from the Al and 1.01 Å from the B. A 3-fold site of N is empty, 1.18 Å from the Al and 1.84 Å from the B. The two empty sites are 1.45 Å apart. Those two atoms are 2.15 Å apart. Its largest moments, in μB, are 0.25 on B, 0.20 on Al and 0.18 on B."}}, {"method": "HSE06", "charge": 0, "stable_for_fermi_levels_eV": [1.63, 3.47], "net_spin_μB": 0, "structure": "One Al lies 0.95 Å from a 3-fold site of B, with 3 N at 1.80 to 2.09 Å and 1 B at 2.10 Å. One B lies 0.62 Å from a 3-fold site of N, with 2 B at 1.56 Å and 1 Al at 2.10 Å. Those two atoms are 2.10 Å apart.", "energy_eV": {"HSE06": -145.19}, "of_which_Kumagai_Oba_correction_eV": 0, "nearest_atoms": ["Al 0.62 0.34 0.77", "B -0.62 -0.34 -0.77", "B -0.33 -1.82 -0.37", "B -1.77 0.63 -0.37", "N 2.14 -0.38 0.14", "N 0.73 2.01 0.10"], "next_state_found": {"method": "HSE06", "higher_by_eV": {"HSE06": 0.43}, "net_spin_μB": 0, "structure": "One B lies 0.99 Å from a 3-fold site of N, with 3 B at 1.62 to 2.02 Å and 1 Al at 1.97 Å. One Al lies between the sites, with 3 N at 1.77 to 1.96 Å and 2 B at 1.97 to 2.31 Å. A 3-fold site of B is empty, 2.03 Å from the B and 1.25 Å from the Al. Those two atoms are 1.97 Å apart."}}, {"method": "HSE06", "charge": -1, "stable_for_fermi_levels_eV": [3.47, 4.72], "net_spin_μB": 1, "structure": "One B lies between the sites, with 3 B at 1.62 to 1.82 Å and 1 Al at 1.91 Å. One Al lies between the sites, with 3 N at 1.77 to 2.05 Å and 2 B at 1.91 to 2.31 Å. A 3-fold site of B is empty, 2.26 Å from the B and 1.06 Å from the Al. A 3-fold site of N is empty, 1.24 Å from the B and 1.75 Å from the Al. The two empty sites are 1.45 Å apart. Those two atoms are 1.91 Å apart. Its largest moments, in μB, are 0.51 on B and 0.12 on Al.", "energy_eV": {"HSE06": -141.725}, "of_which_Kumagai_Oba_correction_eV": 0.256, "nearest_atoms": ["B 0.00 1.10 0.58", "Al 0.00 -0.81 0.52", "N -1.40 -1.57 -0.27", "N 1.40 -1.57 -0.27", "B 1.34 1.45 -0.27", "B -1.34 1.46 -0.27", "B 0.00 0.62 2.33"], "next_state_found": {"method": "HSE06", "higher_by_eV": {"HSE06": 0.36}, "net_spin_μB": 1, "structure": "One Al lies 0.38 Å from a 3-fold site of B, with 2 N at 1.76 Å and 1 B at 1.95 Å. One B lies between the sites, with 3 B at 1.63 to 1.94 Å and 1 Al at 1.95 Å. A 3-fold site of N is empty, 1.27 Å from the Al and 1.04 Å from the B. Those two atoms are 1.95 Å apart. Its largest moments, in μB, are 0.55 on B and 0.13 on Al."}}, {"method": "HSE06", "charge": -2, "stable_for_fermi_levels_eV": [4.72, 5.55], "net_spin_μB": 0, "structure": "One B lies between the sites, with 3 B at 1.60 to 1.79 Å and 1 Al at 1.88 Å. One Al lies 0.84 Å from a 3-fold site of B, with 2 N at 1.77 Å and 1 B at 1.88 Å. A 3-fold site of N is empty, 1.40 Å from the B and 1.43 Å from the Al. Those two atoms are 1.88 Å apart.", "energy_eV": {"HSE06": -137.0}, "of_which_Kumagai_Oba_correction_eV": 1.189, "nearest_atoms": ["B 0.00 0.82 0.57", "Al 0.00 -1.00 0.12", "B -1.30 1.15 -0.32", "B 1.30 1.15 -0.32", "N -1.39 -1.92 -0.47", "N 1.40 -1.92 -0.47", "B 0.00 0.21 2.24"]}, {"method": "HSE06", "charge": -3, "stable_for_fermi_levels_eV": null, "net_spin_μB": 1, "structure": "One B lies between the sites, with 3 B at 1.64 to 1.77 Å and 1 Al at 2.15 Å. One Al lies 0.90 Å from a 3-fold site of B, with 2 N at 1.85 to 1.86 Å and 2 B at 2.15 to 2.22 Å. A 3-fold site of N is empty, 1.15 Å from the B and 1.12 Å from the Al. Those two atoms are 2.15 Å apart. Its largest moments, in μB, are 0.51 on B.", "energy_eV": {"HSE06": -130.792}, "of_which_Kumagai_Oba_correction_eV": 2.665}], "search": {"charges_tried": [-4, -3, -2, -1, 0, 1, 2, 3, 4, 5, 6], "r2SCAN_relaxations_in_the_small_cell": 441, "r2SCAN_relaxations_in_the_main_cell": 51, "HSE06_relaxations": 26}, "host_crystal": {"lattice": "measured (Wyckoff, Crystal Structures, volume 1, 1963), with the atoms relaxed in r²SCAN", "primitive_cell_Å": ["2.5040 0.0000 0.0000", "-1.2520 2.1685 0.0000", "0.0000 0.0000 6.6610"], "atoms_Å": ["B 0.0000 1.4457 1.6652", "B 1.2520 0.7228 4.9958", "N 0.0000 1.4457 4.9958", "N 1.2520 0.7228 1.6652"], "static_permittivity_in_r2SCAN_xx_yy_zz": [6.2, 6.2, 3.1], "supercells": {"small": {"atoms": 96, "nearest_image_Å": 10}, "main": {"atoms": 168, "nearest_image_Å": 12.8, "matrix": [[-2, 3, -1], [-2, 3, 1], [5, 3, -1]], "k_point": [0.23, 0.27, 0.25]}, "large": {"atoms": 344, "nearest_image_Å": 15.9}}}, "notes_on_the_results": {"notes_with_values_in_HSE06_unless_they_name_another_method": ["Al_B–B_N(+4) has a charge correction of 5.5 eV, so its energy is less sure.", "Al_B–B_N(+3) has a charge correction of 3.1 eV, so its energy is less sure.", "Al_B(-2) has more electrons than such parts usually hold, near the conduction band, so some may be the host's own.", "B_N(+1) has moved even the far atoms by 0.3 Å, so its energy may depend on the cell.", "B_N(+2) has a state in which atoms of the host have joined or left their sites to take the further holes, which isn't counted. It would lie under the less positive charges for a Fermi level below 0.08 eV."]}, "run_times": ["search of many r²SCAN relaxations, four at a time, in the small cell, 14 runs (96 atoms): 414 to 1,079 s each on 16 vCPUs (AMD EPYC).", "r²SCAN relaxation, in the main cell, 52 runs: 36 to 132 s each on 8 vCPUs (AMD EPYC, Intel Xeon).", "HSE06 band edges, in the primitive cell (4 atoms): 6 s on 32 vCPUs (AMD EPYC).", "r²SCAN band edges, in the primitive cell, 2 runs (4 atoms): 7 s each on 32 vCPUs (AMD EPYC).", "HSE06 relaxation, in the main cell, 27 runs: 5 to 13 s each on one H100.", "r²SCAN relaxation, in the large cell, 8 runs: 4 to 8 s each on one H100.", "PBE0 relaxation, in the main cell, 8 runs: 4 to 7 s each on one H100.", "PBE0 band edges, in the primitive cell (4 atoms): 7 s on 32 vCPUs (AMD EPYC)."]}